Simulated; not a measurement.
{"formula": "Fe6O7F5", "space_group": "C2", "property": "refractive index and optical absorption", "method": {"name": "r²SCAN+U by independent particles, moved to HSE06's gap, without excitons, local fields, phonons or spin–orbit coupling", "program": "dft", "known_error": "We have no test on magnets, and in our tests on 54 other crystals with direct gaps over 1.2 eV, it missed the refractive index measured below the gap by 3% on average."}, "notes": ["The onsets share the error of HSE06's gap. In our tests on 44 magnetic insulators of 3d metals, HSE06 missed the measured gap, mostly an edge of absorption, by 0.7 eV on average, and was usually too wide.", "Coordinates of k are in the reciprocal axes of the conventional cell.", "The remaining notes are on the crystal's structure and ground state.", "In our tests on oxides, the gap in r²SCAN with a U missed measured ones by 0.5 eV on average, and was about as often too wide as too narrow.", "r²SCAN+U can choose the wrong magnetic order, or give one to a crystal that really has none."], "caution": "Some of these results are doubtful; see the notes after them.", "structure": {"cell": {"a": 9.09, "b": 6.402, "c": 7.495, "beta": 115.72}, "sites": [["Fe", "2a", 0, 0, 0], ["Fe", "2b", 0, 0.0325, 0.5], ["Fe", "4c", 0.1599, 0.5352, 0.6804], ["Fe", "4c", 0.1893, 0.539, 0.1497], ["O", "2a", 0, 0.7109, 0], ["O", "4c", 0.1515, 0.228, 0.6583], ["O", "4c", 0.1524, 0.8397, 0.6598], ["O", "4c", 0.227, 0.0282, 0.0395], ["F", "2a", 0, 0.3232, 0], ["F", "4c", 0.074, 0.5312, 0.3737], ["F", "4c", 0.1082, 0.0323, 0.2992]], "relaxed_in": "r²SCAN+U (U = 2.5 eV on Fe)", "starting_structure": "a calculated one from the Materials Project"}, "values": {"refractive_index_at_long_wavelengths": 2.24, "electronic_permittivity": 5.02, "refractive_index_at_589_nm": 2.82, "refractive_index_at_589_nm_by_polarisation": {"at 27° from c": 2.02, "along b": 3.12, "at 53° from a": 3.19}, "birefringence_at_long_wavelengths": 0.467, "birefringence_at_589_nm": 1.17, "abbe_number": null, "onset_of_direct_absorption_at_1_per_μm_eV": 2.04, "onset_above_band_gap_eV": 0.23, "onset_of_direct_absorption_at_10_per_μm_eV": 2.21, "direct_absorption_at_589_nm_per_μm": 4.0, "efficiency_of_an_ideal_solar_cell_0.5_μm_thick_by_direct_absorption_percent": 17.3}, "ground_state": {"method": "r²SCAN+U", "program": "dft", "energy_above_hull_meV_per_atom": 48, "magnetic_order": "ferrimagnetic"}, "notes_on_the_results": {"notes": ["Every transition is moved up by 1.06 eV, which makes the least direct gap 2.03 eV, as in HSE06. The band gap in HSE06 is 1.81 eV, and without a phonon or the flip of a spin nothing is absorbed between the two.", "The transition across r²SCAN+U's least direct gap, at a point near k = (0, 0.37, 0.5), is weak: its Kane energy 2|p|²/m is 0.23 eV, as a mean over polarisations. The first transition at that point whose mean Kane energy is 1 eV or more lies 0.68 eV higher.", "Some polarisation reaches 1 per μm at 2.03 eV, and at 2.71 eV all of them do, a spread of 0.68 eV. The first polarisation lies at 44° from a and the last at 31° from a, 75° apart. In between, the strongest absorption falls back to 0.13 per μm, at 2.61 eV.", "Up to 9 eV, the mean ε₂, smoothed by 0.1 eV, has 5 peaks, of which the lowest in energy and the most prominent are 3.3 at 2.3 eV, 3.3 at 2.8 eV, 4.4 at 4.0 eV and 5.3 at 4.7 eV.", "Light of 589 nm lies above the direct gap, so the index there is the real part of a complex one, which we haven't tested and which can change fast with the wavelength. The mean index doesn't rise from 656 nm to 486, where it is 2.53 and 2.29, so it has no Abbe number.", "Sunlight (AM1.5G) offers 19.5 mA/cm² above the band gap of 1.81 eV, of which a film 500 nm thick on a mirror, with no reflection at its front, absorbs 12.6 by direct transitions. With only the radiative loss of a perfect absorber with that gap, a film's efficiency would be 17.3%. That is as uncertain as the absorption near the edge.", "The shift exceeds the gap that it corrects, so the strength of the absorption near the edge is uncertain. Where that absorption is strong, the index is uncertain too, even at long wavelengths. In a magnet one shift for all transitions is crude, and those within an ion's own shell, which colour many such crystals, are missing."]}, "run_times": {"this_property": ["HSE06 single point with band energies (18 atoms, 45 k-points, bands at 11 k-points, spin-polarised): 65 s on 16 vCPUs (AMD EPYC).", "r²SCAN+U single point with independent-particle optics (18 atoms, 192 k-points, 96-point k-mesh for the optics, 164 bands, k·p interpolation between the k-points, spin-polarised): 80 s on 16 vCPUs (AMD EPYC).", "r²SCAN+U single point with independent-particle optics (18 atoms, 192 k-points, 1 k-point for the optics, 53 empty bands, spin-polarised): 72 s on 16 vCPUs (AMD EPYC).", "Together these used 58 vCPU-minutes."]}}